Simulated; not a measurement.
{"formula": "MgPd2Ga8", "space_group": "C2/m", "property": "plasma frequency and Fermi velocity", "method": {"name": "r²SCAN", "program": "The DFT code and BoltzTraP2 26.3.1", "known_error": "In our tests on 28 metals, its plasma frequencies missed the measured ones by 13% in the median and were mostly too high, most of all in the magnets Fe and FeSn, at 1.7 and 2.6 times the measured."}, "notes": ["BoltzTraP2 interpolated the bands from 6683 irreducible k-points. The sums over the Fermi surface are at 300 K, without spin–orbit coupling. The plasma frequency is Drude's, unscreened. All electrons are taken to have one mean free path λ, which isn't calculated. Correlations that make electrons heavier are left out."], "values": {"plasma_frequency_eV": 4.99, "rms_fermi_velocity_1e5_m_per_s": 7.07, "resistivity_times_mean_free_path_1e-16_ohm_m2": 15.1, "lowest_plasma_frequency_eV": 4.06, "highest_plasma_frequency_eV": 5.81, "resistivity_times_mean_free_path_along_best_axis_1e-16_ohm_m2": 11.1, "resistivity_times_mean_free_path_along_worst_axis_1e-16_ohm_m2": 21.9}, "structure": {"cell": {"a": 11.445, "b": 7.066, "c": 5.054, "beta": 101.39}, "sites": [["Mg", "2a", 0, 0, 0], ["Pd", "4i", 0.2204, 0, 0.3082], ["Ga", "4i", 0.2134, 0, 0.8018], ["Ga", "4i", 0.4188, 0, 0.1413], ["Ga", "8j", 0.1031, 0.2881, 0.4086]], "relaxed_in": "r²SCAN", "starting_structure": "a calculated one from the Alexandria database"}, "ground_state": {"method": "r²SCAN", "program": "dft", "energy_above_hull_meV_per_atom": 122, "magnetic_order": "none"}, "notes_on_the_results": {"notes": ["The plasma frequency is 5.81 eV at 28° from [10−1], 4.96 at 15° from [101] and 4.06 along b, with a root mean square of 4.99. On their own k-mesh, these sums have 0.35 states per eV and atom at the Fermi level.", "The resistivity times λ is 11.1 × 10⁻¹⁶ Ω m² at 25° from [10−1], 15.7 at 18° from [101] and 21.9 along b, with a harmonic mean of 15.1."]}, "run_times": {"this_property": ["r²SCAN single point with band energies, 13 runs (11 atoms, 252 k-points): from 7 s (bands at 121 k-points) to 71 s (bands at 1,670 k-points) on 16 vCPUs, summing to 6.7 min.", "BoltzTraP2, band interpolation and Boltzmann transport, 4 runs (11 atoms, 5 bands): from 4 s (121 irreducible k-points) to 28 s (2,263 irreducible k-points) on 4 vCPUs (AMD EPYC), summing to 43 s.", "BoltzTraP2, band interpolation and Boltzmann transport (11 atoms, 5 bands, 6,683 irreducible k-points): 1.9 min on 32 vCPUs (AMD EPYC).", "Together these used 2.9 vCPU-hours."]}}